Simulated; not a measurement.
{"formula": "BiMgCrO5", "space_group": "P2_1/c", "property": "Bader charges", "method": {"name": "r²SCAN+U (U = 1 eV on Cr), with Bader's analysis of the density", "program": "our DFT code", "known_error": "In our tests on over 100 crystals, our DFT code's and VASP's mean charges of an element differed by 0.01 e in the median, and by about 0.3 e at most, in perchlorates, where our DFT code's match a calculation with all the electrons."}, "notes": ["Sites are numbered by element in the order of the structure's list, and are given only where an element's atoms differ by 0.05 e or more.", "A Bader charge is not an oxidation state: in a salt it's usually smaller, and in an alloy it also counts how the atoms share the space.", "Our own script averages the atoms' charges, and gives any maximum of the density on a bond between two like atoms of a non-metal or metalloid to those atoms.", "The values leave out spin–orbit coupling.", "The remaining notes are on the crystal's structure and ground state.", "r²SCAN+U can choose the wrong magnetic order, or give one to a crystal that really has none."], "caution": "The crystal's structure or ground state is in some doubt; see the notes after the results.", "structure": {"cell": {"a": 5.289, "b": 11.605, "c": 7.787, "beta": 112.6}, "sites": [["Bi", "4e", 0.0654, 0.0967, 0.1795], ["Mg", "4e", 0.4509, 0.0795, 0.8246], ["Cr", "4e", 0.1905, 0.6486, 0.973], ["O", "4e", 0.1465, 0.1729, 0.6367], ["O", "4e", 0.2375, 0.0251, 0.9835], ["O", "4e", 0.2642, 0.5744, 0.1748], ["O", "4e", 0.295, 0.5681, 0.8282], ["O", "4e", 0.3189, 0.7145, 0.5158]], "relaxed_in": "r²SCAN+U (U = 1 eV on Cr)", "starting_structure": "a calculated one from the Materials Project"}, "values": {"mean_charges_e": {"Bi": 1.97, "Mg": 1.77, "Cr": 2.11, "O": -1.17}, "charges_of_unlike_sites_e": {"O1": -1.1, "O2": -1.35, "O3": -1.12, "O4": -1.13, "O5": -1.14}, "mean_basin_volumes_Å3": {"Bi": 20.1, "Mg": 4.8, "Cr": 7.7, "O": 15.6}}, "ground_state": {"method": "r²SCAN+U", "program": "our DFT code", "energy_above_hull_meV_per_atom": 54, "magnetic_order": "ferromagnetic"}, "notes_on_the_results": {"notes": ["The remaining notes are on the crystal's structure and ground state.", "The ground state's band edges weren't searched for again with spin–orbit coupling, so its gap with that may be too wide.", "In our tests on oxides of tetravalent or pentavalent Cr, so narrow a gap in r²SCAN with a U was typically a quarter of HSE06's. So it may be several times too narrow, though the only one that we could set against measurement was too wide."]}, "run_times": {"this_property": ["Our DFT code, r²SCAN+U single point with Bader charges (32 atoms, 96 k-points, spin-polarised): 82 s on 16 vCPUs (AMD EPYC)."]}}